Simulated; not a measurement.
{"formula": "Ag2CdSiSe4", "space_group": "I-42m", "property": "point defect", "of": {"defect": "Se on Cd's site"}, "method": {"name": "HSE06 supercell at one k-point, with the atoms held where r²SCAN+rVV10 left them after a search in PBEsol, and corrected for its size", "program": "VASP 6.6.1, with our DFT code for the band gap and the permittivities, and pydefect 0.10.1 for the correction", "known_error": "This sort of defect wasn't checked systematically, but donors' levels deeper than 0.1 eV were 0.3 eV from measured ones on average, and anion vacancies' 0.5 eV."}, "notes": ["Charges from +4 to −2 were calculated, in a supercell of 48 atoms whose images lie 11.0 Å apart. There, at one mean-value k-point, away from Γ, VASP relaxed 26 defect structures with PBEsol, and then, with r²SCAN+rVV10, the best at each charge that the defect held. A relaxation stops, often at its first step in the second functional, once it is predicted to gain under 4 meV more in the first or 8 meV in the second, and that gain is counted. One that runs out of steps may have up to 50 meV left. The size correction (after Kumagai and Oba) uses a static permittivity of 9.1 to 10.7 by axis.", "Only the nearest neighbours are listed, so longer bonds may be left out.", "The remaining notes are on the crystal's structure and ground state.", "Another structure of this formula, one from our own calculations in space group I-4, lies 12 meV per atom below the crystal.", "r²SCAN+rVV10 puts Cu's and Ag's filled d levels too high, so such a compound's gap is typically 0.6 to 1.1 eV too narrow, and can close."], "caution": "Some of these results are doubtful; see the notes after them.", "structure": {"cell": {"a": 5.805, "c": 12.01}, "sites": [["Ag", "4d", 0, 0.5, 0.25], ["Cd", "2a", 0, 0, 0], ["Si", "2b", 0, 0, 0.5], ["Se", "8i", 0.2217, 0.2217, 0.3846]], "relaxed_in": "r²SCAN+rVV10", "starting_structure": "a calculated one, made by putting other elements into a structure from the Materials Project or the Crystallography Open Database and relaxing it with the learned potential PET-OMat"}, "values": {"host_band_gap_eV": 1.4, "stable_charges": [0, -2], "further_charges_may_be_stable": true, "transition_levels": [{"charges": "0/-2", "above_valence_band_eV": 1.19, "below_conduction_band_eV": 0.21}]}, "ground_state": {"method": "r²SCAN+rVV10", "program": "our DFT code", "energy_above_hull_meV_per_atom": 30, "magnetic_order": "none"}, "notes_on_the_results": {"notes": ["VASP then ran HSE06 on four of the defect's structures and on the perfect cell, with the atoms held. Those are the states that were stable in r²SCAN or might become so, and the hybrid hasn't tested any other charge. The valence-band top is the perfect cell's highest level, moved by r²SCAN's step from its k-point to the true top, and the gap of 1.4 eV is HSE06's by our DFT code.", "As the Fermi level rises through the gap, the defect's charge goes from 0 to −2. (0/−2) lies 1.19 eV above the valence-band top and 0.21 eV below the conduction-band bottom. It takes more than one electron at once, but there the charge −1 lies 0.09 eV higher, so near that a negative U isn't shown. No positive state was found to be stable in the gap (though the crossing (+1/0) lies only 0.08 eV inside the valence band).", "Counting from the valence-band top, the study from r²SCAN+rVV10's energies, in the same gap, has (0/−1) at 0.90 eV; (−1/−2) at 1.19 eV.", "At a charge of 0, it has 3 Se at 2.38 to 2.75 Å, where Cd had 4 Se at 2.67 Å (of which 1 Se is now 3.32 Å away), and lies 0.8 Å off the site. At a charge of −2, it has 1 Se at 2.40 Å and 2 Ag at 2.56 Å, where Cd had 4 Se at 2.67 Å (of which 3 Se are now 3.11 to 3.43 Å away), and lies 1.4 Å off the site, and 2 Ag atoms have moved 1.2 to 1.3 Å towards the defect's site.", "That near the conduction-band bottom, and at so high a charge, (0/−2) may not lie in the gap at all, given the error of the correction for the cell's size."]}, "run_times": {"this_property": ["Our DFT code, r²SCAN single point, 2 runs (8 atoms): 8 s (200 k-points) and 9 s (75 k-points) on 4 vCPUs.", "Our DFT code, r²SCAN single point with band energies, 3 runs (8 atoms): from 7 s (5×5×5 k-mesh, bands at 4 k-points) to 16 s (147 k-points, bands at 71 k-points) on 4 vCPUs, summing to 34 s.", "Our DFT code, HSE06 single point with band energies (8 atoms, 75 k-points, bands at 2 k-points): 79 s on 16 vCPUs (Intel Xeon).", "Our DFT code, r²SCAN DFPT Γ-point phonons, permittivity and Born charges with their ground state (8 atoms, 147 k-points, 8×8×8 k-mesh for the density and further k-points of its own for the field's response): 8.8 min on 4 vCPUs (Intel Xeon Platinum 8259CL).", "pydefect, finite-size charge corrections, 28 runs: 1 to 4 s each on 4 vCPUs, summing to 72 s.", "Its runs, timed or not, include those on the perfect crystal, and the semilocal search for the defect's structures."]}}